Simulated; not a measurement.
{"material": "amorphous SiO₂/largely crystalline HfO₂ with an oxide layer of 75% Ti and 25% V", "family": "dipole layers between amorphous silica and largely crystalline hafnia", "design": {"dopant": "V", "codopant": "Ti", "share": 75}, "added_cations_1e14_per_cm2": {"Ti": 5.44, "V": 1.81}, "method": "Learned potentials made this structure. NEP89 quenched the two films, and PET-MAD relaxed them, and then, with every mass set to 25 u, melted the middle of the stack at 5000 K, held it at 3200 K for 4.5 ps, cooled it to 1400 K in 9 ps and then to 100 K, and relaxed it. r²SCAN at 500 eV (PAW, Γ point, dipole correction) then relaxed it for up to 12 steps, towards 0.12 eV/Å. Atoms tagged 0 stayed where the potentials put them, and those tagged 2 moved as one body. The undoped stacks' and crystalline oxides' values were calculated beforehand in the DFT code, with the same PAW files. A threshold shift is the vacuum step of a blank, which is the same stack with a layer of HfO₂, less this stack's.", "check_against_measurements": "This method missed its check: for six elements, differences between mean shifts were 0.32 V off, where 0.25 was allowed and predicting no change gives 0.44. That supports a large change's direction, and not its size. The other quantities are unchecked. Measured with Ti alone, in other stacks: about +0.25 V for 1 nm of its oxide (Maeng et al., Applied Physics Letters 96, 082905, 2010). No measured shift was compared for V.", "limits": "There is no silicon channel, gate metal or fixed charge, and the layer was put at the interface by hand. The potentials have no explicit long-range electrostatics. PET-MAD's energies favour large dipoles more than r²SCAN's do, so it probably exaggerates differences between layers. The slab's free faces can set its gap. The melt's height is fixed by an assumed volume for each oxide, which the added thickness mostly repeats.", "note": "This is one small glass. Its step scatters from glass to glass by 0.6 to 1.2 V, depending on the layer, so only the mean of many is a prediction. A state's shares are as the DFT code divides it among the atoms, and another division would give other shares.", "zero_of_the_shifts": "The blank only adds HfO₂ to HfO₂, which should shift nothing, yet its vacuum step lies 0.26 ± 0.05 V from that of the stack with no layer, for an unknown cause. So the zero of these shifts is unsure by about that much, and those from the blank were mostly more negative than the measured ones. This layer's mean shift is negative from the blank and positive from the stack with no layer, so the calculation doesn't show which way it moves a threshold.", "threshold_shift_of_all_cells_V": {"mean": -0.18, "standard_error": 0.066, "cells": 126, "mean_from_the_stack_with_no_layer": 0.095}, "r2SCAN": {"vacuum_step_hafnia_less_silica_eV": -0.666, "slab_gap_eV": 2.1, "highest_filled_state_shares": {"O": 0.96, "Si": 0.0, "Hf": 0.04, "Ti": 0.0, "V": 0.0}, "lowest_empty_state_shares": {"O": 0.25, "Si": 0.01, "Hf": 0.02, "Ti": 0.02, "V": 0.7}, "threshold_shift_V": -1.195, "largest_force_left_eV_per_angstrom": 0.1, "dopants": {"Ti": {"effective_coordination_number": 4.14, "oxygen_bond_angstrom": 1.85, "share_of_its_oxygens_on_Si": 0.41, "share_of_its_oxygens_on_Hf": 0.59}, "V": {"effective_coordination_number": 3.98, "oxygen_bond_angstrom": 1.737, "share_of_its_oxygens_on_Si": 0.25, "share_of_its_oxygens_on_Hf": 0.5}}, "Si_O_Si_bridges": 42, "oxygens_on_one_Si": 12, "O_O_bonds": 0}, "structure_from_the_learned_potentials": {"cell_angstrom": [10.5, 10.5, 29.0], "elements": "O O O O Si O Si O O O O O Si O O Si Si Si O Si Si O O O Si O Si O O Si O O O Si O O O O O Si Si O O Si O O O O O Si Si O O O O O O Si Si O Si O O O Si Si O O Si O O Si O Hf Hf O O O O O O O O O O O O Hf O O Hf Hf O O O Hf Hf O O Hf O Hf Hf O Hf Hf Hf Hf O O Hf O Hf O O O O O O O O O O Hf O O O O Hf Hf Hf Hf O O O O Hf O Hf O O Hf O O O Ti Ti O O Ti O Ti V O O O Ti O O O O O O V O O O O Ti", "tags": "0100111100100001010001101111000100100000111011001000101111110001101011012121122222111221122212221112111211211122221211112111212221121222222121111111111111111111111111111", "positions_angstrom": [[7.958, 3.794, 7.541], [6.217, 8.59, 9.894], [5.118, 6.359, 5.241], [9.864, 5.05, 5.99], [2.892, 9.688, 9.47], [0.75, 2.824, 9.614], [3.172, 4.549, 10.937], [0.13, 7.858, 16.066], [9.252, 0.925, 7.692], [0.346, 1.408, 5.559], [5.376, 4.889, 15.717], [6.62, 9.999, 7.555], [1.799, 3.466, 8.503], [5.679, 4.941, 7.33], [5.818, 0.955, 5.382], [3.317, 9.702, 15.658], [1.825, 1.175, 6.237], [7.17, 6.904, 12.505], [1.164, 7.209, 6.448], [4.845, 2.131, 5.932], [5.746, 4.946, 5.697], [6.443, 3.752, 9.62], [5.64, 0.071, 11.724], [1.703, 10.051, 6.242], [0.866, 1.338, 10.267], [0.835, 7.422, 12.285], [9.728, 7.72, 12.322], [8.7, 6.695, 13.077], [5.318, 7.782, 7.57], [0.31, 5.913, 7.022], [3.46, 8.271, 5.896], [0.65, 1.494, 11.862], [8.858, 8.914, 8.721], [5.643, 9.071, 8.504], [2.8, 8.717, 10.796], [2.117, 8.838, 8.321], [7.311, 4.863, 5.232], [4.976, 3.59, 5.181], [1.847, 2.175, 7.525], [2.095, 8.552, 6.722], [9.751, 7.636, 9.278], [9.547, 9.175, 13.025], [7.746, 0.151, 10.191], [9.296, 1.217, 6.063], [4.464, 9.613, 14.482], [3.07, 3.916, 9.416], [4.357, 10.012, 8.822], [9.771, 6.56, 8.047], [9.13, 7.563, 10.791], [6.4, 3.652, 8.014], [5.002, 7.804, 5.97], [8.697, 2.614, 5.487], [0.803, 7.454, 9.713], [8.28, 0.032, 5.513], [10.28, 0.241, 9.859], [7.079, 8.516, 12.18], [2.73, 6.103, 10.915], [8.93, 10.497, 9.029], [6.758, 9.62, 11.021], [4.556, 2.156, 18.52], [6.719, 10.214, 5.918], [3.318, 1.574, 5.659], [5.481, 2.404, 7.443], [8.019, 0.835, 13.428], [8.68, 10.011, 14.115], [8.514, 4.124, 6.044], [2.29, 0.633, 9.882], [6.064, 8.851, 5.293], [6.276, 4.387, 11.1], [6.861, 5.899, 11.259], [1.253, 4.799, 7.754], [1.812, 7.417, 10.962], [6.313, 2.42, 21.996], [6.999, 5.919, 19.875], [7.778, 2.418, 23.388], [1.858, 9.69, 14.977], [6.072, 0.551, 20.172], [1.06, 5.92, 21.999], [1.06, 9.425, 21.995], [1.063, 2.423, 22.005], [9.036, 9.433, 21.798], [3.824, 7.674, 23.754], [8.565, 6.173, 16.908], [9.897, 3.252, 17.375], [0.581, 6.289, 18.009], [6.63, 4.166, 23.818], [3.787, 9.434, 21.799], [10.145, 2.487, 19.416], [1.147, 4.922, 15.7], [3.822, 4.172, 23.765], [5.2, 7.668, 22.289], [7.783, 5.917, 23.387], [2.911, 4.679, 19.62], [1.385, 7.673, 23.808], [9.038, 2.421, 21.806], [5.194, 0.67, 22.288], [1.22, 3.095, 16.409], [8.008, 9.216, 17.534], [3.441, 6.63, 14.771], [10.444, 0.673, 22.29], [5.56, 1.941, 14.257], [4.289, 7.643, 18.331], [1.203, 9.36, 19.756], [6.636, 7.668, 23.814], [1.43, 5.939, 19.827], [5.13, 2.17, 16.314], [7.783, 9.422, 23.384], [4.269, 4.388, 18.335], [2.814, 10.408, 19.162], [3.338, 3.195, 16.644], [2.532, 5.92, 23.384], [6.31, 9.42, 21.999], [2.531, 2.422, 23.393], [9.07, 4.172, 23.762], [0.123, 4.298, 20.194], [1.379, 0.67, 23.817], [7.901, 3.375, 15.125], [1.093, 2.418, 14.561], [2.657, 7.696, 19.512], [5.59, 4.136, 20.143], [9.07, 0.67, 23.763], [1.28, 0.885, 16.908], [0.207, 7.633, 20.254], [1.847, 6.645, 16.14], [6.627, 0.67, 23.814], [0.207, 0.651, 20.171], [3.821, 0.673, 23.761], [1.382, 4.174, 23.819], [10.448, 7.673, 22.286], [6.53, 2.381, 19.513], [6.882, 9.241, 19.649], [10.446, 4.17, 22.294], [5.587, 5.986, 18.427], [9.037, 5.923, 21.802], [9.075, 7.674, 23.755], [3.79, 5.918, 21.802], [2.532, 9.425, 23.383], [3.788, 2.425, 21.807], [5.195, 4.167, 22.293], [8.318, 1.737, 19.072], [6.311, 5.916, 22.003], [8.199, 4.232, 17.031], [6.413, 0.516, 16.426], [6.405, 3.226, 17.486], [8.006, 4.427, 19.083], [2.836, 1.305, 18.136], [1.803, 2.296, 12.957], [7.034, 3.449, 12.198], [0.125, 9.206, 18.083], [0.49, 9.865, 16.246], [1.579, 2.582, 18.575], [4.796, 0.451, 13.276], [6.726, 9.341, 16.483], [9.63, 0.04, 15.31], [5.59, 9.235, 18.126], [6.071, 6.566, 13.644], [7.319, 2.5, 13.716], [7.504, 9.139, 14.876], [3.14, 8.533, 16.785], [5.602, 7.763, 20.182], [8.113, 7.51, 19.328], [3.77, 0.591, 16.438], [5.669, 7.658, 16.22], [5.11, 6.406, 15.101], [4.698, 4.42, 11.428], [3.264, 1.175, 12.927], [3.299, 6.024, 17.417], [2.279, 3.795, 12.052], [9.649, 7.411, 17.713]]}, "structure_after_r2SCAN": {"cell_angstrom": [10.5, 10.5, 29.0], "elements": "O O O O Si O Si O O O O O Si O O Si Si Si O Si Si O O O Si O Si O O Si O O O Si O O O O O Si Si O O Si O O O O O Si Si O O O O O O Si Si O Si O O O Si Si O O Si O O Si O Hf Hf O O O O O O O O O O O O Hf O O Hf Hf O O O Hf Hf O O Hf O Hf Hf O Hf Hf Hf Hf O O Hf O Hf O O O O O O O O O O Hf O O O O Hf Hf Hf Hf O O O O Hf O Hf O O Hf O O O Ti Ti O O Ti O Ti V O O O Ti O O O O O O V O O O O Ti", "tags": "0100111100100001010001101111000100100000111011001000101111110001101011012121122222111221122212221112111211211122221211112111212221121222222121111111111111111111111111111", "positions_angstrom": [[7.958, 3.794, 7.541], [6.237, 8.609, 9.892], [5.118, 6.359, 5.241], [9.864, 5.05, 5.99], [2.898, 9.697, 9.464], [0.761, 2.828, 9.622], [3.264, 4.558, 10.887], [0.478, 7.93, 16.084], [9.252, 0.925, 7.692], [0.346, 1.408, 5.559], [5.657, 4.958, 15.742], [6.62, 9.999, 7.555], [1.799, 3.466, 8.503], [5.679, 4.941, 7.33], [5.818, 0.955, 5.382], [3.649, 9.781, 15.676], [1.825, 1.175, 6.237], [7.313, 6.924, 12.452], [1.164, 7.209, 6.448], [4.845, 2.131, 5.932], [5.746, 4.946, 5.697], [6.49, 3.744, 9.614], [5.748, 0.115, 11.706], [1.703, 10.051, 6.242], [0.901, 1.344, 10.286], [0.936, 7.362, 12.253], [9.854, 7.734, 12.306], [8.828, 6.72, 13.062], [5.318, 7.782, 7.57], [0.31, 5.913, 7.022], [3.46, 8.271, 5.896], [0.745, 1.488, 11.886], [8.858, 8.914, 8.721], [5.643, 9.071, 8.504], [2.815, 8.729, 10.778], [2.117, 8.838, 8.321], [7.311, 4.863, 5.232], [4.976, 3.59, 5.181], [1.847, 2.175, 7.525], [2.095, 8.552, 6.722], [9.784, 7.643, 9.27], [9.737, 9.208, 12.968], [7.795, 0.172, 10.174], [9.296, 1.217, 6.063], [4.777, 9.687, 14.482], [3.102, 3.9, 9.382], [4.357, 10.012, 8.822], [9.771, 6.56, 8.047], [9.21, 7.591, 10.792], [6.4, 3.652, 8.014], [5.002, 7.804, 5.97], [8.697, 2.614, 5.487], [0.842, 7.416, 9.68], [8.28, 0.032, 5.513], [10.325, 0.239, 9.851], [7.19, 8.536, 12.147], [2.825, 6.11, 10.825], [8.969, 10.499, 9.029], [6.825, 9.63, 11.003], [4.939, 2.208, 18.498], [6.719, 10.214, 5.918], [3.318, 1.574, 5.659], [5.481, 2.404, 7.443], [8.288, 0.91, 13.391], [8.958, 10.09, 14.087], [8.514, 4.124, 6.044], [2.318, 0.651, 9.865], [6.064, 8.851, 5.293], [6.372, 4.412, 11.086], [6.99, 5.917, 11.208], [1.253, 4.799, 7.754], [1.877, 7.396, 10.914], [6.689, 2.484, 21.973], [7.383, 5.988, 19.871], [8.154, 2.482, 23.365], [2.19, 9.739, 14.99], [6.449, 0.612, 20.155], [1.436, 5.984, 21.976], [1.437, 9.489, 21.972], [1.439, 2.487, 21.982], [9.412, 9.497, 21.775], [4.2, 7.738, 23.732], [8.982, 6.221, 16.932], [10.268, 3.324, 17.353], [1.005, 6.369, 18.015], [7.006, 4.23, 23.795], [4.164, 9.498, 21.776], [10.524, 2.55, 19.39], [1.531, 4.997, 15.713], [4.199, 4.236, 23.742], [5.576, 7.732, 22.266], [8.159, 5.981, 23.364], [3.31, 4.735, 19.534], [1.762, 7.737, 23.785], [9.415, 2.485, 21.783], [5.57, 0.734, 22.265], [1.596, 3.165, 16.4], [8.398, 9.288, 17.483], [3.735, 6.739, 14.759], [10.82, 0.737, 22.267], [5.818, 1.988, 14.235], [4.668, 7.721, 18.332], [1.589, 9.423, 19.75], [7.012, 7.732, 23.791], [1.845, 5.992, 19.839], [5.509, 2.253, 16.292], [8.159, 9.486, 23.362], [4.694, 4.484, 18.263], [3.205, 10.465, 19.148], [3.71, 3.254, 16.616], [2.909, 5.984, 23.362], [6.686, 9.484, 21.976], [2.907, 2.486, 23.37], [9.446, 4.236, 23.739], [0.524, 4.358, 20.17], [1.755, 0.734, 23.794], [8.129, 3.41, 15.121], [1.301, 2.496, 14.561], [3.039, 7.758, 19.517], [5.986, 4.225, 20.119], [9.446, 0.734, 23.74], [1.634, 0.952, 16.887], [0.581, 7.695, 20.224], [2.197, 6.728, 16.161], [7.003, 0.734, 23.791], [0.588, 0.715, 20.148], [4.197, 0.737, 23.738], [1.758, 4.238, 23.796], [10.824, 7.737, 22.263], [6.886, 2.445, 19.506], [7.256, 9.309, 19.652], [10.823, 4.234, 22.271], [5.998, 6.084, 18.396], [9.413, 5.987, 21.779], [9.451, 7.738, 23.732], [4.166, 5.982, 21.779], [2.908, 9.489, 23.36], [4.164, 2.489, 21.784], [5.571, 4.231, 22.27], [8.678, 1.84, 19.028], [6.688, 5.98, 21.98], [8.566, 4.295, 17.035], [6.772, 0.602, 16.431], [6.749, 3.337, 17.496], [8.401, 4.517, 19.066], [3.217, 1.373, 18.136], [1.945, 2.308, 12.943], [7.148, 3.489, 12.179], [0.514, 9.274, 18.082], [0.813, 9.943, 16.238], [1.947, 2.64, 18.552], [4.993, 0.534, 13.282], [7.081, 9.422, 16.479], [9.962, 0.095, 15.244], [5.98, 9.297, 18.111], [6.252, 6.554, 13.606], [7.561, 2.56, 13.694], [7.792, 9.22, 14.844], [3.498, 8.627, 16.811], [5.98, 7.831, 20.17], [8.486, 7.602, 19.328], [4.118, 0.674, 16.428], [6.019, 7.742, 16.178], [5.389, 6.477, 15.119], [4.789, 4.468, 11.388], [3.433, 1.229, 12.964], [3.711, 6.126, 17.38], [2.379, 3.8, 12.001], [10.043, 7.471, 17.756]]}, "run_times": ["melt and quench of 2 cells with the learned potential PET-MAD, 64 runs (169 atoms): 1,965 to 6,290 s each on 4 vCPUs (AMD EPYC, Intel Xeon).", "r²SCAN relaxation, 128 runs (169 atoms): 113 to 1,026 s each on 16 vCPUs (AMD EPYC, Intel Xeon).", "HSE06 single point, 4 runs (169 atoms): 698 to 1,092 s each on 16 vCPUs (AMD EPYC, Intel Xeon)."]}